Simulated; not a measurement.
{"material": "amorphous Bi₅₃Pb₃₃Ta₁₄ oxide", "nominal_atomic_percent": {"Bi": 21.41, "O": 59.6, "Pb": 13.33, "Ta": 5.66}, "how_its_cells_were_made": "The learned potential PET-MAD-S 1.6 cooled 6 melts of about 102 atoms (starting temperature 4000 to 4500 K) at 89 to 99 K/ps, with its pressure corrected to DFT's, to 45% of their starting temperature, and then to 300 K in a few ps. VASP, in r²SCAN+rVV10 without spin, then relaxed each glass's atoms and volume at 0 K. Springs kept the hot anions from pairing. So fast a quench leaves more disorder than a real glass has, and the composition may really crystallise or unmix.", "cell": "Number 3 of 6. One cell's values scatter about the glass's.", "atoms_in_the_cell": {"Bi": 21, "O": 58, "Pb": 14, "Ta": 5}, "structure": {"method": "A learned potential's quench, last relaxed in r²SCAN+rVV10 by our DFT code.", "cubic_cell_side_angstrom": 12.348, "positions_angstrom": {"Bi": [[4.18, 12.12, 10.09], [10.53, 6.69, 10.96], [2.15, 8.58, 3.17], [11.44, 3.71, 0.23], [5.99, 3.24, 11.51], [1.1, 9.69, 6.53], [5.16, 8.9, 1.43], [0.51, 6.63, 5.13], [2.74, 0.39, 7.11], [4.97, 7.26, 5.3], [11.09, 10.04, 3.3], [9.79, 9.92, 7.3], [5.89, 10.29, 7.6], [6.69, 4.05, 5.82], [10.08, 4.31, 4.75], [4.84, 5.33, 2.26], [8.25, 7.11, 3.8], [7.03, 7.01, 8.23], [5.63, 0.28, 0.91], [2.13, 6.38, 0.3], [5.48, 0.77, 4.89]], "O": [[9.79, 2.35, 0.79], [3.01, 10.56, 3.88], [0.13, 2.48, 4.99], [5.37, 5.57, 6.55], [4.05, 7.57, 3.04], [10.24, 1.06, 7.68], [7.64, 9.14, 8.32], [9.85, 10.84, 9.16], [11.74, 5.96, 9.32], [5.18, 6.8, 0.77], [6.09, 5.92, 3.87], [0.14, 2.97, 8.2], [8.64, 5.68, 5.52], [2.42, 2.56, 6.61], [5.14, 2.83, 4.64], [10.07, 4.7, 11.39], [9.31, 9.1, 4.18], [6.16, 8.89, 11.86], [0.41, 8.0, 7.57], [3.07, 0.86, 4.53], [3.61, 12.0, 1.55], [0.01, 6.09, 0.26], [11.75, 10.88, 7.09], [6.94, 8.83, 2.44], [7.95, 2.6, 10.31], [2.27, 7.94, 5.18], [11.8, 8.51, 2.08], [2.81, 1.1, 9.1], [6.19, 11.16, 9.54], [2.75, 4.41, 0.32], [2.42, 6.88, 10.64], [8.69, 11.43, 6.37], [10.21, 0.67, 4.46], [6.37, 3.34, 7.81], [1.7, 4.98, 5.97], [11.22, 4.54, 2.12], [12.35, 9.2, 4.75], [9.02, 6.74, 9.39], [7.21, 1.92, 0.31], [5.96, 6.7, 10.02], [5.36, 1.61, 9.99], [10.66, 6.48, 3.86], [9.27, 2.92, 6.19], [3.82, 11.01, 8.3], [1.96, 1.77, 2.34], [6.98, 8.22, 5.28], [6.44, 4.34, 1.25], [0.99, 6.49, 3.04], [4.73, 1.11, 7.06], [9.77, 6.86, 1.17], [6.27, 0.99, 2.72], [7.43, 1.29, 5.55], [10.58, 1.74, 10.49], [11.41, 4.72, 6.35], [5.11, 8.33, 7.9], [0.62, 11.8, 3.0], [8.61, 12.17, 11.59], [4.59, 2.04, 0.36]], "Pb": [[8.12, 10.14, 10.57], [7.17, 6.83, 11.97], [10.5, 6.7, 7.55], [11.84, 1.52, 3.02], [7.4, 10.21, 4.23], [7.7, 2.82, 2.35], [1.51, 6.24, 8.69], [10.27, 3.27, 8.68], [2.35, 2.23, 0.18], [4.13, 3.16, 8.32], [11.58, 12.29, 9.05], [7.07, 1.34, 8.49], [4.4, 8.32, 10.19], [2.87, 3.14, 4.16]], "Ta": [[11.34, 6.57, 2.06], [2.47, 12.18, 3.05], [9.27, 0.96, 6.0], [9.02, 1.59, 11.54], [0.67, 3.44, 6.49]]}}, "density": {"method": "The volume that VASP's r²SCAN+rVV10 gave after the learned potential's quench.", "known_error": "It was 4% from the measured density (root mean square) in 45 oxide glasses and dense films.", "g_per_cm3": 8.04}, "thermal_conductivity": {"method": "Calculated by the harmonic theory of Allen and Feldman, in r²SCAN+rVV10 without spin, by our plane-wave PAW DFT code. That relaxed the cell's atoms again at its volume, to 0.003 eV/Å, and found its force constants by perturbation theory, at 500 eV and Γ. They were interpolated to 4×4×4 wavevectors, with the long-ranged forces of the Born charges. A mode's diffusivity sums its couplings to the others by the heat flux, and we gave that sum's delta function a Gaussian's standard deviation of 0.71 meV, which is four spacings of the lower half of the modes. The modes have Bose–Einstein statistics, and the structure is frozen at every temperature. Anharmonicity, the long free paths of sound waves, any electrons' heat and a film's interfaces are left out.", "known_error": "It usually reads low, and it failed its check on films. For about 55 bulk oxide glasses at room temperature, it gave a median 0.8 of the measured value, and 0.65 to 1.1 for eight in ten. About a quarter of those were measured as diffusivities, which we multiplied by our own heat capacities. For 19 oxide and nitride films the median was 0.8 too, but that range was 0.5 to 1.6, and it predicted the changes between one laboratory's films no better than assuming none. In–Zn and In–Ga–Zn oxides read 0.45 to 0.75, and no oxide of Hf or Zr could be checked. Other temperatures are nearly unchecked, and the cold values can be much lower still, as Si₃N₄'s was at 100 K.", "at_300_k_w_per_m_k": 0.397, "along_x_y_and_z_at_300_k_w_per_m_k": [0.394, 0.39, 0.406], "by_temperature_w_per_m_k": {"100 K": 0.227, "150 K": 0.293, "200 K": 0.341, "250 K": 0.374, "300 K": 0.397, "400 K": 0.424, "500 K": 0.438, "600 K": 0.447}}, "dielectric_response": {"method": "Perturbation theory in r²SCAN+rVV10 by our DFT code, on a shifted 2×2×2 mesh, with the ions' part from the harmonic modes at Γ. One soft mode can dominate that part in a cell.", "known_error": "These weren't themselves checked against measurements. In 356 oxide cells both constants were a median 2% above those of a method in VASP, whose static constant erred by about 25% against measured oxides. That one was 1.6 to 1.8 times too high for five of nine films with much La or Zr, and only 0.4 to 0.6 of the four highest measured constants, those of Nb₂O₅, SrTa₂O₆, LaLuO₃ and a bismuth borate.", "electronic_dielectric_constant": 4.85, "static_dielectric_constant": 23.8, "mean_born_charges_e": {"Bi": 3.74, "O": -2.54, "Pb": 2.93, "Ta": 5.55}}, "run_times": ["r²SCAN+rVV10 relaxation, perturbation theory with a field and Allen–Feldman sums in our DFT code (98 atoms): 932 s on 16 vCPUs (AMD EPYC)."]}